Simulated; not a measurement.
{"formula": "LiN", "space_group": "Immm", "property": "electron–phonon coupling and superconductivity", "method": {"name": "Harmonic phonons and their coupling to the electrons by linear response in r²SCAN, without spin–orbit coupling, and then the isotropic Eliashberg equations, with an assumed μ* of 0.13, the conventional value (arXiv:cond-mat/9604124), which we take at the phonons' root mean square energy", "program": "dft", "known_error": "In our tests on 39 superconductors it gave 0.3 to 5.5 times the measured transition temperature, and typically 1.3 times, on 20 its λ was typically 1.5 times the value inferred from experiment, and a few metals that hardly superconduct, or don't, got transitions of up to 12 K."}, "notes": ["The mesh of phonons stands for a supercell 12 Å wide. The electrons' smearing of 0.4 eV, with which the phonons were calculated, can hide a weak charge-density wave. For the sums over the Fermi surface, the phonons and their coupling were interpolated onto a much denser mesh.", "With an eighth of the points on the mesh for the Fermi surface, λ comes out within 1%. The full mesh's density of states is within 3% of the converged one. The phonons' own mesh wasn't refined. At q = (0, 0.5, 0.5) and q = (0.5, 0, 0.5) in the reciprocal axes of the cell that is given, where a distortion would double the primitive cell, the phonons are merely interpolated, so an instability there could be missed.", "A transition temperature of zero means that none was found down to 0.1 K."], "structure": {"cell": {"a": 3.06, "b": 4.404, "c": 10.623}, "sites": [["Li", "2a", 0, 0, 0], ["Li", "2c", 0.5, 0.5, 0], ["Li", "4i", 0, 0, 0.2479], ["N", "8l", 0, 0.3569, 0.1225]], "relaxed_in": "r²SCAN", "starting_structure": "a calculated one from the Open Quantum Materials Database"}, "values": {"electron_phonon_coupling_lambda": 0.28, "lambda_by_the_element_that_moves": {"Li": 0.14, "N": 0.15}, "three_lowest_branches_share_of_lambda_percent": 34, "most_strongly_coupled_share_of_the_zone_that_gives_half_of_lambda_percent": 33, "superconducting_temperature_K": 0.0, "superconducting_temperature_at_other_mu_star_K": {"0.10": 0.11, "0.16": 0}, "superconducting_temperature_anisotropic_K": 0.0, "sommerfeld_coefficient_with_phonon_enhancement_mJ_per_K2_per_mol_of_formula_units": 1.1, "states_of_both_spins_at_fermi_level_per_eV_per_atom": 0.18, "plasma_energy_eV": 3.8, "root_mean_square_fermi_speed_1e6_m_per_s": 0.53, "coupling_weighted_logarithmic_mean_phonon_energy_meV": 37, "coupling_weighted_root_mean_square_phonon_energy_meV": 51, "lambda_times_mean_square_phonon_energy_meV2": 750, "phonon_energy_below_which_half_of_lambda_lies_meV": 35, "highest_phonon_energy_meV": 190}, "ground_state": {"method": "r²SCAN", "program": "dft", "energy_above_hull_meV_per_atom": 0, "magnetic_order": "none"}, "run_times": {"this_property": ["r²SCAN single point, 2 runs (8 atoms): 5 s (135 k-points) and 10 s (1,296 k-points) on 4 vCPUs (Intel Xeon).", "r²SCAN relaxation (8 atoms, 560 k-points, 6 steps): 5 s on 16 vCPUs (AMD EPYC).", "r²SCAN DFPT electron–phonon coupling with its ground state, Boltzmann resistivity and Eliashberg equations (8 atoms, 864 k-points, 32-point q-mesh, 16,384-point fine k- and q-mesh): 18 min on 60 vCPUs (AMD EPYC).", "Together these used 18 vCPU-hours."]}}